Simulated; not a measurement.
{"formula": "Ag2InSe2S", "space_group": "Cc", "property": "band gap", "method": {"name": "HSE06, without phonons or spin–orbit coupling", "program": "dft", "known_error": "In our tests HSE06 closed several narrow gaps, of up to 0.3 eV, and an optical one of 0.75 eV. A zero can also be false where the real crystal has a lower symmetry."}, "notes": ["The calculation keeps the crystal's symmetry, so it could miss a gap that needs orbitals or charges to order, or atoms to pair."], "values": {"band_gap_eV": 0.0, "band_gap_with_spin_orbit_eV": null}, "structure": {"cell": {"a": 7.18, "b": 12.631, "c": 7.114, "beta": 107.46}, "sites": [["Ag", "4a", 0, 0.0909, 0], ["Ag", "4a", 0.0368, 0.2509, 0.4857], ["In", "4a", 0.0272, 0.4129, 0.0078], ["Se", "4a", 0.3911, 0.0851, 0.1237], ["Se", "4a", 0.4034, 0.4144, 0.122], ["S", "4a", 0.3965, 0.2458, 0.6248]], "relaxed_in": "r²SCAN+rVV10", "starting_structure": "a calculated one from the Open Quantum Materials Database"}, "ground_state": {"method": "r²SCAN+rVV10", "program": "dft", "energy_above_hull_meV_per_atom": 87, "band_gap_eV": 0.0, "magnetic_order": "none"}, "notes_on_the_results": {"notes": ["HSE06 with spin–orbit coupling wasn't run, since so plain a metal would have no gap with it either."]}, "run_times": {"this_property": ["HSE06 single point with band energies (12 atoms, 60 k-points, bands at 9 k-points): 71 s on 16 vCPUs (AMD EPYC).", "HSE06 single point (12 atoms, 60 k-points): 44 s on 16 vCPUs (AMD EPYC).", "Together these used 31 vCPU-minutes."]}}